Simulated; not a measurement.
{"formula": "Mg7Ag", "space_group": "I4/mmm", "property": "Bader charges", "method": {"name": "r²SCAN, with Bader's analysis of the density", "program": "our DFT code", "known_error": "In our tests on over 100 crystals, our DFT code's and VASP's mean charges of an element differed by 0.01 e in the median, and by about 0.3 e at most, in perchlorates, where our DFT code's match a calculation with all the electrons."}, "notes": ["Sites are numbered by element in the order of the structure's list, and are given only where an element's atoms differ by 0.05 e or more.", "A Bader charge is not an oxidation state: in a salt it's usually smaller, and in an alloy it also counts how the atoms share the space.", "Our own script averages the atoms' charges, and gives any maximum of the density on a bond between two like atoms of a non-metal or metalloid to those atoms.", "Electrons between the atoms, as in an electride, count as an atom's unless the density has a maximum there."], "structure": {"cell": {"a": 4.42, "c": 17.427}, "sites": [["Mg", "2a", 0, 0, 0], ["Mg", "4e", 0, 0, 0.2484], ["Mg", "8g", 0, 0.5, 0.1181], ["Ag", "2b", 0, 0, 0.5]], "relaxed_in": "r²SCAN", "starting_structure": "a calculated one from the Alexandria database"}, "values": {"mean_charges_e": {"Mg": 0.54, "Ag": -3.75}, "charges_of_unlike_sites_e": {"Mg1": 0.87, "Mg2": -0.1, "Mg3": 0.77}, "mean_basin_volumes_Å3": {"Mg": 16.8, "Ag": 52.9}}, "ground_state": {"method": "r²SCAN", "program": "our DFT code", "energy_above_hull_meV_per_atom": 48, "magnetic_order": "none"}, "run_times": {"this_property": ["Our DFT code, r²SCAN single point with Bader charges (8 atoms, 512 k-points): 23 s on 4 vCPUs (AMD EPYC)."]}}